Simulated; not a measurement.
{"formula": "HgAl2Se4", "space_group": "I-4", "property": "point defect", "of": {"defect": "Li on Hg's site"}, "method": {"name": "r²SCAN supercell at one k-point, searched from several starting structures in PBEsol, corrected for its size, and set against HSE06's band edges", "program": "VASP 6.6.1, with our DFT code for the band edges and the permittivity, and pydefect 0.10.1 for the correction", "known_error": "Twenty-four acceptors' levels were 0.26 eV from measured ones on average, and mostly too deep, and localised holes were up to 0.8 eV too deep; formation energies were 0.5 eV off for Schottky and Frenkel pairs, nearly all in halides, and a like calculation of neutral oxygen vacancies was 0.8 eV off."}, "notes": ["Charges from +3 to −1 were calculated, in a supercell of 56 atoms whose images lie 11.6 Å apart. There, at one mean-value k-point, away from Γ, VASP relaxed 14 defect structures with PBEsol, and then, with r²SCAN, the best at each charge that the defect held. A relaxation stops, often at its first step in the second functional, once it is predicted to gain under 4 meV more in the first or 8 meV in the second, and that gain is counted. One that runs out of steps may have up to 50 meV left. The size correction (after Kumagai and Oba) uses a static permittivity of 10.0 to 11.5 by axis.", "The remaining notes are on the crystal's structure and ground state.", "The gap in r²SCAN is typically 20 to 30% too narrow, by our tests.", "With spin–orbit coupling a gap in r²SCAN is usually too narrow, so it needn't be nearer the real one than the gap without."], "caution": "Some of these results are doubtful; see the notes after them.", "structure": {"cell": {"a": 5.811, "c": 10.819}, "sites": [["Hg", "2a", 0, 0, 0], ["Al", "2b", 0, 0, 0.5], ["Al", "2c", 0, 0.5, 0.25], ["Se", "8g", 0.2279, 0.2307, 0.6377]], "relaxed_in": "r²SCAN", "starting_structure": "a measured one from the Crystallography Open Database"}, "values": {"host_band_gap_eV": 2.41, "stable_charges": [0, -1], "further_charges_may_be_stable": true, "transition_levels": [{"charges": "0/-1", "above_valence_band_eV": 0.69, "below_conduction_band_eV": 1.72, "kind": "hole localised at the defect"}], "formation_energy_with_fermi_level_at_valence_band_top_eV": {"+1": 1.04, "0": 0.86, "-1": 1.55}, "formation_energy_with_fermi_level_in_mid_gap_eV": 0.34, "growth_for_these_energies": {"favours_the_defect": "most", "chemical_potentials_from_elements_at_0_K_eV": {"Li": -2.55, "Hg": -0.77}, "in_equilibrium_with": ["elemental Se", "solid Al₂Se₃ from the Materials Project", "solid LiAlSe₂ from the Materials Project"]}, "unpaired_electrons": {"0": 1, "-1": 0}, "capture_of_a_carrier": {"charge_before": 0, "captures": "electron", "zero_phonon_line_eV": 1.72, "relaxation_energy_eV": 0.58, "mean_phonon_energy_meV": 30, "huang_rhys_factor": 19.4, "classical_barrier_to_nonradiative_capture_eV": 0.56, "emission_peak_if_radiative_eV": 1.14, "emission_width_at_300_K_eV": 0.43}}, "ground_state": {"method": "r²SCAN", "program": "our DFT code", "energy_above_hull_meV_per_atom": 0, "magnetic_order": "none"}, "notes_on_the_results": {"notes": ["Aligned by the mean electrostatic potential, HSE06's valence-band top lies 0.31 eV below r²SCAN's, and its conduction-band bottom 0.17 eV above r²SCAN's, whose gap is 1.93 eV with the supercell's settings. These values leave out spin–orbit coupling, which narrows the ground state's gap by 0.12 eV. Unless it is said below, a deep level stays put while those edges move, so its depth changes by that edge's shift.", "At the level (0/−1) the hole is localised on a single Se (one with 2 Al and 1 Li neighbours). Its energy is taken from the orbital that it empties, in the distorted cell with that orbital filled, since r²SCAN would spread it out, and moves with the valence-band top from r²SCAN to HSE06. It isn't known whether the defect can turn positive, since no starting structure put a second hole into the first one's distortion.", "At a charge of −1, it has 4 Se at 2.58 Å, where Hg had 4 Se at 2.68 Å. At a charge of 0 the defect has the localised hole. 63% of its orbital is on one Se, with 19% on another Se nearby. The first Se's 2 bonds to Al, of 2.36 Å, lengthen by between 0.07 and 0.10 Å, and its bond to Li, of 2.58 Å, lengthens by 0.10 Å. The Se moves 0.35 Å relative to those neighbours.", "At a charge of +1 it or the atoms near it can rearrange, but the best such structure that was found misses being stable by 0.18 eV where it comes nearest: it has 4 Se at 2.50 to 2.67 Å, where Hg had 4 Se at 2.68 Å, and one Se atom has moved 0.9 Å off its site, and two Se have formed a bond of 2.42 Å.", "At a charge of 0 the defect can capture an electron from the conduction-band bottom, which frees 1.72 eV. The atoms then move, by 5.0 amu^½ Å in mass-weighted distance, and give 0.58 eV to phonons, so the emission peaks at 1.14 eV. Of that relaxation, 0.12 eV is the correction for the cell's size, mostly for the ions' polarisation beyond it. The motion and its forces are only those within the cell. By the forces that set off that motion, the phonons' mean energy is 30 meV, and so the Huang–Rhys factor is 19. That makes the band 0.31 eV wide at half its height in the cold, and 0.43 eV at 300 K. The two states' parabolas cross 0.56 eV up, which is the classical barrier to capture without light. Any error in HSE06's gap passes into these energies. Stiff modes rule the phonons' mean energy, so the Huang–Rhys factor is a lower bound. In our tests in GaN, this method's emission peaks were 0.15 to 0.9 eV too low.", "By this method a hole also traps itself in the perfect crystal, by 0.24 eV, so no more than the rest of its depth binds it to the defect.", "With the Fermi level less than 0.86 eV below the conduction-band bottom its energy is below zero, so it would form until it had pushed the Fermi level back.", "Only the nearest neighbours are listed, so longer bonds may be left out. HSE06 often makes so wide a gap too narrow, by a few tenths of an eV or, in the widest, by over 2 eV, so levels may lie further from one edge or both than is given, and one just inside the true gap may be missed. The edges' error also passes into the formation energies of charged states, and of those with a shallow or localised carrier.", "The remaining notes are on the crystal's structure and ground state.", "Learned potentials relaxed some other structures of this formula and put them higher, and DFT didn't calculate them, so one may still be lower."]}, "run_times": {"this_property": ["Our DFT code, r²SCAN single point (7 atoms, 4×4×4 k-mesh): 8 s on 4 vCPUs (Intel Xeon).", "Our DFT code, HSE06 single point with band energies (7 atoms, 4×4×4 k-mesh, bands at 1 k-point): 36 s on 16 vCPUs (Intel Xeon).", "Our DFT code, r²SCAN single point with band energies (7 atoms, 5×5×5 k-mesh, bands at 4 k-points): 9 s on 4 vCPUs (Intel Xeon).", "Our DFT code, r²SCAN DFPT Γ-point phonons, permittivity and Born charges with their ground state (7 atoms, 75 k-points, 7×7×7 k-mesh for the density and further k-points of its own for the field's response): 49 s on 16 vCPUs (AMD EPYC).", "pydefect, finite-size charge corrections, 19 runs: 2 to 3 s each on 4 vCPUs (AMD EPYC), summing to 39 s.", "Its runs, timed or not, include those on the perfect crystal, and any on an element, but not those behind its hull of competing phases."]}}